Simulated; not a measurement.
{"formula": "KNiCoCl6", "space_group": "P312", "property": "orbital make-up of the electronic states", "method": {"name": "r²SCAN+U+rVV10 (U = 2.4 eV on Ni and 2.3 eV on Co), with Löwdin's projections of the states", "program": "our DFT code", "known_error": "In our tests on eleven compounds of Cr to Ni, VASP's U, which acts on other orbitals than our DFT code's, gave the d states 1 to 9 points more of the valence edge, in one made the lowest empty state another band's, and moved the d states' centre up by up to 0.4 eV and the anion's p down by up to 0.6 in the five where those were compared, while another choice of orbitals often changes a share by 10 to 60% of itself."}, "notes": ["Our DFT code projects the states on free atoms' orbitals, made orthogonal by Löwdin's method, and our own script averages over energy, so counts and shares are approximate.", "A shell's centre is the mean energy of the middle 80% of its filled states, over all its element's atoms, and its marks are the means around their 10% and 90% points. Its count includes its share of the bonds, so a formally empty shell has one too.", "Energies are from the valence-band top, and states are counted down to −12 eV, or −17 for K 3p and Cl 3p. A shell may have gaps between its marks, so its centre is a mean and needn't be a level. Weight in a distant band can pull a mark far out, and the centre too.", "The U lowers the filled states of the shell that it acts on and raises the empty ones, so these figures depend on its size.", "The shares of the highest filled and the lowest empty state are means over any states that are degenerate with them. Those within 0.3 eV can differ, since a flatter band nearby can outweigh that state.", "The rest of the states lies in shells that aren't named, such as most elements' outer s, or in no orbital, as between the atoms. Most metals' empty p shells aren't projected on, so their neighbours' counts and shares take in part of that weight.", "The remaining notes are on the crystal's structure and ground state.", "In our tests on five chlorides and bromides, the gap in r²SCAN with a U was up to 1.5 eV too narrow.", "r²SCAN+U+rVV10 can choose the wrong magnetic order, or give one to a crystal that really has none."], "caution": "The crystal's structure or ground state is in some doubt; see the notes after the results.", "structure": {"cell": {"a": 6.047, "c": 6.899}, "sites": [["K", "1a", 0, 0, 0], ["Ni", "1d", "1/3", "2/3", 0.5], ["Co", "1f", "2/3", "1/3", 0.5], ["Cl", "6l", 0.3721, 0.0151, 0.6905]], "relaxed_in": "r²SCAN+U+rVV10 (U = 2.4 eV on Ni and 2.3 eV on Co)", "starting_structure": "a calculated one from the Alexandria database"}, "values": {"filled_shells": {"K 3p": {"electrons_per_atom": 6.0, "centre_eV": -11.6, "lower_mark_eV": -11.6, "upper_mark_eV": -11.6}, "Ni 3d": {"electrons_per_atom": 8.3, "centre_eV": -2.85, "lower_mark_eV": -4.9, "upper_mark_eV": -1.0}, "Co 3d": {"electrons_per_atom": 7.3, "centre_eV": -2.53, "lower_mark_eV": -4.1, "upper_mark_eV": -0.8}, "Cl 3p": {"electrons_per_atom": 5.5, "centre_eV": -1.96, "lower_mark_eV": -4.1, "upper_mark_eV": -0.4}}, "shares_within_0.3_eV_of_the_valence_band_top_percent": {"Cl 3p": 86, "Ni 3d": 11, "Co 3d": 2, "the rest": 1}, "shares_within_0.3_eV_of_the_conduction_band_bottom_percent": {"Co 3d": 63, "Cl 3p": 34, "the rest": 3}, "shares_of_the_highest_filled_state_percent": {"Cl 3p": 86, "Ni 3d": 12, "Co 3d": 2, "the rest": 1}, "shares_of_the_lowest_empty_state_percent": {"Co 3d": 63, "Cl 3p": 31, "Ni 3d": 1, "the rest": 5}, "other_spins_edge_below_the_valence_band_top_eV": 0.26, "other_spins_edge_above_the_conduction_band_bottom_eV": 0.0, "top_and_bottom_have_opposite_spins": true}, "ground_state": {"method": "r²SCAN+U+rVV10", "program": "our DFT code", "energy_above_hull_meV_per_atom": 76, "magnetic_order": "ferromagnetic", "kind_of_order_is_decided_in_this_method": false}, "notes_on_the_results": {"notes": ["The highest energy at which K 3p holds most of the states is −11.54 eV, and the next band begins 6.55 eV above that.", "The remaining notes are on the crystal's structure and ground state.", "The magnetic order is undecided, since the lowest states are too close to rank with confidence."]}, "run_times": {"this_property": ["Our DFT code, r²SCAN+U+rVV10 single point with density of states (9 atoms, 100 k-points, 968-point k-mesh for the density of states, spin-polarised): 92 s on 16 vCPUs (Intel Xeon)."]}}